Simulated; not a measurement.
{"formula": "Sr2MgPt7P3", "space_group": "I-4m2", "property": "plasma frequency and Fermi velocity", "method": {"name": "r²SCAN", "program": "The DFT code and BoltzTraP2 26.3.1", "known_error": "In our tests on 28 metals, its plasma frequencies missed the measured ones by 13% in the median and were mostly too high, most of all in the magnets Fe and FeSn, at 1.7 and 2.6 times the measured."}, "notes": ["BoltzTraP2 interpolated the bands from 106 irreducible k-points. The sums over the Fermi surface are at 300 K, without spin–orbit coupling. The plasma frequency is Drude's, unscreened. All electrons are taken to have one mean free path λ, which isn't calculated. Correlations that make electrons heavier are left out."], "values": {"plasma_frequency_eV": 2.4, "rms_fermi_velocity_1e5_m_per_s": 3.01, "resistivity_times_mean_free_path_1e-16_ohm_m2": 30.1, "lowest_plasma_frequency_eV": 1.23, "highest_plasma_frequency_eV": 2.81, "resistivity_times_mean_free_path_along_best_axis_1e-16_ohm_m2": 22.2, "resistivity_times_mean_free_path_along_worst_axis_1e-16_ohm_m2": 105}, "structure": {"cell": {"a": 4.099, "c": 27.047}, "sites": [["Sr", "4e", 0, 0, 0.1649], ["Mg", "2a", 0, 0, 0], ["Pt", "2b", 0, 0, 0.5], ["Pt", "4e", 0, 0, 0.2931], ["Pt", "4f", 0, 0.5, 0.0714], ["Pt", "4f", 0, 0.5, 0.5726], ["P", "2c", 0, 0.5, 0.25], ["P", "4e", 0, 0, 0.3801]], "relaxed_in": "r²SCAN", "starting_structure": "a calculated one, made by putting other elements into a structure from the Materials Project or the Crystallography Open Database and relaxing it with the learned potential PET-OMat"}, "ground_state": {"method": "r²SCAN", "program": "dft", "energy_above_hull_meV_per_atom": 0, "magnetic_order": "none"}, "notes_on_the_results": {"notes": ["The plasma frequency is 2.81 eV in the ab plane and 1.23 along c, with a root mean square of 2.40. On their own k-mesh, these sums have 0.43 states per eV and atom at the Fermi level.", "The resistivity times λ is 22.2 × 10⁻¹⁶ Ω m² in the ab plane and 105 along c, with a harmonic mean of 30.1."]}, "run_times": {"this_property": ["r²SCAN single point with band energies (13 atoms, 200 k-points, bands at 45 k-points): 33 s on 4 vCPUs (AMD EPYC).", "r²SCAN single point with band energies, 2 runs (13 atoms, 200 k-points): 17 s (bands at 106 k-points) and 42 s (bands at 320 k-points) on 16 vCPUs (AMD EPYC).", "BoltzTraP2, band interpolation and Boltzmann transport, 2 runs (13 atoms, 8 bands): 2 s (45 irreducible k-points) and 2 s (106 irreducible k-points) on 4 vCPUs (Intel Xeon).", "Together these used 18 vCPU-minutes."]}}